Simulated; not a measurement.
{"formula": "YPdF7", "space_group": "P2_1/c", "property": "spin–orbit splittings at the band edges", "method": {"name": "r²SCAN with spin–orbit coupling", "program": "dft", "known_error": "In our tests on 11 semiconductors with no atom heavier than tellurium, r²SCAN's split-off energies were typically 5% under the measured ones (in Carrier and Wei, arXiv:cond-mat/0403409), while its gaps are usually too narrow, and its spin splittings have had only one test against measurement (Sakano et al., arXiv:1205.3005)."}, "notes": ["The bands, and so the gap, were made self-consistent with spin–orbit coupling, with no atom moved.", "The crystal has an inversion, which with time reversal keeps every level twofold, so no band's spins are split.", "Coordinates of k are in the reciprocal axes of the conventional cell.", "The remaining notes are on the crystal's structure and ground state.", "In our tests on compounds of Rh, Ir, Pd, Pt or Au with oxygen or a halogen, the gap in r²SCAN was typically 30 to 50% narrower than HSE06's, which may itself be too wide."], "structure": {"cell": {"a": 8.732, "b": 5.404, "c": 11.793, "beta": 117.67}, "sites": [["Y", "4e", 0.1871, 0.2371, 0.264], ["Pd", "4e", 0.272, 0.7412, 0.0427], ["F", "4e", 0.0259, 0.7471, 0.9517], ["F", "4e", 0.0345, 0.5983, 0.7307], ["F", "4e", 0.2563, 0.5581, 0.1759], ["F", "4e", 0.277, 0.0378, 0.1323], ["F", "4e", 0.2746, 0.0626, 0.4601], ["F", "4e", 0.2945, 0.5703, 0.4144], ["F", "4e", 0.4813, 0.2231, 0.3615]], "relaxed_in": "r²SCAN", "starting_structure": "a guess, made by putting other elements into another crystal's structure, and relaxing or resizing it with learned potentials"}, "values": {"r²SCAN_gap_without_the_coupling_eV": 2.36, "r²SCAN_gap_with_the_coupling_eV": 2.33, "valence_top_at": "Γ", "conduction_bottom_at": "zone-boundary point k = (0.5, 0.5, 0)", "valence_spin_splitting_meV": 0, "valence_spin_splitting_coefficient_α_eV_Å": 0, "conduction_spin_splitting_meV": 0, "conduction_spin_splitting_coefficient_α_eV_Å": 0}, "ground_state": {"method": "r²SCAN", "program": "dft", "energy_above_hull_meV_per_atom": 0, "magnetic_order": "none"}, "notes_on_the_results": {"notes": ["Without the coupling, neither edge is a threefold level that lies clear of the other bands, so no split-off energy is given."]}, "run_times": {"this_property": ["r²SCAN+SOC single point with band energies (36 atoms, 24 k-points, with a search for the band edges over many further k-points): 32 s on 16 vCPUs (AMD EPYC)."]}}